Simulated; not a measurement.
{"property": "energy of a planar fault", "host": "GaN", "host_structure": "wurtzite", "fault": "I1 stacking fault on (0 0 0 1)", "condition": "+3% of normal strain", "series": ["The I1 stacking fault on (0 0 0 1) in wurtzite GaN, by normal strain"], "definition": "The energy is the excess over the perfect crystal, for each unit of the fault's area. The strain lies along the normal, with the plane's lattice held. Every functional's energy is at r²SCAN's constant normal stress, and counts the work done against that, which is most of the strain's effect, so their agreement on it says little.", "method": "r²SCAN, with plane waves and PAW, in a periodic cell of 38 atoms with no vacuum, and one fault in its 51 Å. The stacking defines the structure, so none was searched for. The atoms and the cell relaxed along the normal, keeping the threefold symmetry. The plane waves faded out smoothly about a cutoff of 510 eV, with Gaussian smearing of 0.01 eV, and energies are taken to zero width. It was relaxed on 9×9×1 k-points, and its energy is on 14×14×1 (generalised). The DFT code's search for lower electronic states ran on each final structure, and included magnetic ones. HSE06, PBEsol and LDA repeated it as single points on r²SCAN's structures, at 480, 480 and 480 eV. The structures were scaled by 1.000 for PBEsol and 0.991 for LDA, which brings the pure host to that functional's own volume. HSE06 took the coarser mesh, and its energies add r²SCAN's change from that to the finer one. TASK gave band edges alone. There is no spin–orbit coupling, and no vibration or temperature. Neighbours are listed out to 2.37 Å, or to 1.22 times the nearest one's distance if that is more.", "known_errors": "Against measured intrinsic, I2 and single Shockley faults in 20 semiconductors, the median error was 10% (6 mJ/m²) in r²SCAN, 11% in HSE06, 18% in PBEsol and 29% in LDA. r²SCAN missed by a factor of 1.7 to 4.6 in ZnO, where it was low, and in GaN, InN, BeO, ZnS and ZnSe, where it was high. Other stackings' energies weren't checked. Cells half as long again moved 14 faults' energies by 1.2 mJ/m² (0.5%) on average, and at most by 9 (2.5%). The effect of strain or of carriers hasn't been checked against measurements.", "fault_energy_mJ_per_m2": {"r2SCAN": 21.0, "HSE06": 28.0, "PBEsol": 16.9, "LDA": 16.4}, "agreement": "The methods agree on the sign. They span 11.6, or 56% of their mean size.", "band_edges": {"about": "These are one-electron levels of the repeated cell, with no exciton. Each shift is from the perfect crystal's edge, aligned by the atoms' potentials midway between faults, and a narrowing over the gap means that the bands overlap. r²SCAN looked for the edges at the crystal's valleys and along lines of the plane's zone, and the other functionals took its best k-points, which are in the cell's first two reciprocal vectors. A share is a level's within 5 Å of a fault's middle, where 21% of the atoms lie. A level that the fault binds weakly or repels depends on the faults' spacing, and on the field that their steps of potential leave between them. A shift away from the gap comes from the repetition, and a lone fault has none. Against 12 measured falls of an exciton's energy at stacking faults, HSE06's narrowing had a median error of 23% (0.03 eV). It was within 15% for six of seven faults in 4H-SiC and 78% too large for the (4,1) fault, and 31 to 52% too small in GaN, ZnO and GaAs. Other boundaries' levels weren't checked. Cells half as long again moved five narrowings by 0.02 eV (14%) on average, and more than doubled 3C-SiC's, which is polar.", "HSE06": {"perfect_gap_eV": 2.864, "narrowing_eV": 0.018, "last_filled_level": {"shift_eV": 0.008, "share_near_a_fault": 0.22, "k_in_the_plane": [0.0, 0.0]}, "first_empty_level": {"shift_eV": -0.011, "share_near_a_fault": 0.24, "k_in_the_plane": [0.0, 0.0]}}, "r2SCAN": {"perfect_gap_eV": 2.036, "narrowing_eV": 0.017, "last_filled_level": {"shift_eV": 0.007, "share_near_a_fault": 0.22, "k_in_the_plane": [0.0, 0.0]}, "first_empty_level": {"shift_eV": -0.009, "share_near_a_fault": 0.24, "k_in_the_plane": [0.0, 0.0]}}, "TASK": {"perfect_gap_eV": 2.759, "narrowing_eV": 0.022, "last_filled_level": {"shift_eV": 0.01, "share_near_a_fault": 0.23, "k_in_the_plane": [0.0, 0.0]}, "first_empty_level": {"shift_eV": -0.012, "share_near_a_fault": 0.25, "k_in_the_plane": [0.0, 0.0]}}, "agreement_on_the_narrowing": "The methods agree on the sign. They span 0.005, or 26% of their mean size."}, "rise_in_an_electron's_potential_energy_across_the_fault_towards_the_cation_face_eV": {"r2SCAN": -0.067, "HSE06": -0.073, "PBEsol": -0.062, "LDA": -0.061}, "at_the_fault_r2SCAN": {"energy_for_each_cell_of_the_plane_meV": 11.5, "area_of_that_cell_ang2": 8.78, "on_the_coarser_mesh_mJ_per_m2": 21.0, "expansion_along_the_normal_ang": 0.004, "layers_by_cubic_or_hexagonal_stacking": "hhhhhhhhhchhhhhhhhh", "nearest_inequivalent_atoms": [{"element": "N", "height_ang": -4.35, "stacking": "hexagonal", "neighbours_ang": "3 Ga at 1.959, 1 Ga at 1.991", "bader_charge_e": -1.65}, {"element": "Ga", "height_ang": -3.67, "stacking": "hexagonal", "neighbours_ang": "3 N at 1.959, 1 N at 1.992", "bader_charge_e": 1.65}, {"element": "N", "height_ang": -1.68, "stacking": "hexagonal", "neighbours_ang": "3 Ga at 1.959, 1 Ga at 1.992", "bader_charge_e": -1.65}, {"element": "Ga", "height_ang": -1.0, "stacking": "cubic", "neighbours_ang": "3 N at 1.959, 1 N at 1.993", "bader_charge_e": 1.65}, {"element": "N", "height_ang": 0.99, "stacking": "cubic", "neighbours_ang": "3 Ga at 1.960, 1 Ga at 1.993", "bader_charge_e": -1.65}, {"element": "Ga", "height_ang": 1.68, "stacking": "hexagonal", "neighbours_ang": "3 N at 1.960, 1 N at 1.992", "bader_charge_e": 1.65}, {"element": "N", "height_ang": 3.67, "stacking": "hexagonal", "neighbours_ang": "3 Ga at 1.959, 1 Ga at 1.992", "bader_charge_e": -1.65}, {"element": "Ga", "height_ang": 4.35, "stacking": "hexagonal", "neighbours_ang": "3 N at 1.959, 1 N at 1.991", "bader_charge_e": 1.65}]}, "perfect_crystal_r2SCAN": {"space_group": "P6_3mc (186)", "unstrained_cell_to_which_the_indices_refer": {"a_ang": 3.184, "b_ang": 3.184, "c_ang": 5.184, "alpha": 90.0, "beta": 90.0, "gamma": 120.0}, "bulk_modulus_at_fixed_shape_and_sites_GPa": 197, "unstrained_gap_eV": 2.37, "stress_xx_yy_zz_GPa_tension_positive": [2.4, 2.4, 11.4], "atoms": [{"element": "N", "neighbours_ang": "3 Ga at 1.959, 1 Ga at 1.992", "bader_charge_e": -1.65}, {"element": "Ga", "neighbours_ang": "3 N at 1.959, 1 N at 1.992", "bader_charge_e": 1.65}]}, "structure_r2SCAN": {"space_group": "R3m (160)", "cell_ang": [[3.184, 0.0, 0.0], [1.592, 2.757, 0.0], [-1.592, 0.919, 50.732]], "atoms_ang": ["Ga 0.000 0.000 -0.002", "N 1.592 2.757 1.990", "Ga 1.592 0.919 2.668", "N 1.592 0.919 4.660", "Ga 1.592 2.757 5.338", "N 1.592 2.757 7.330", "Ga 1.592 0.919 8.008", "N 1.592 0.919 10.000", "Ga 1.592 2.757 10.678", "N 1.592 2.757 12.670", "Ga 1.592 0.919 13.348", "N 1.592 0.919 15.340", "Ga 1.592 2.757 16.018", "N 1.592 2.757 18.010", "Ga 1.592 0.919 18.688", "N 1.592 0.919 20.679", "Ga 1.592 2.757 21.358", "N 1.592 2.757 23.350", "Ga 1.592 0.919 24.027", "N 1.592 0.919 26.020", "Ga 0.000 1.838 26.701", "N 0.000 1.838 28.692", "Ga 1.592 0.919 29.371", "N 1.592 0.919 31.362", "Ga 0.000 1.838 32.041", "N 0.000 1.838 34.032", "Ga 1.592 0.919 34.711", "N 1.592 0.919 36.702", "Ga 0.000 1.838 37.381", "N 0.000 1.838 39.372", "Ga 1.592 0.919 40.050", "N 1.592 0.919 42.042", "Ga 0.000 1.838 42.720", "N 0.000 1.838 44.712", "Ga 1.592 0.919 45.390", "N 1.592 0.919 47.382", "Ga 0.000 1.838 48.060", "N 0.000 1.838 50.052"]}, "run_times": ["r²SCAN relaxation of the perfect crystal, in the DFT code (4 atoms): 12 s on 8 vCPUs (AMD EPYC).", "r²SCAN relaxation of a fault, with single points of it and of the perfect crystal, in the DFT code (38 atoms): 125 s on 16 vCPUs (AMD EPYC).", "HSE06 single points on r²SCAN's structures, in the DFT code (40 atoms): 28 s on one H100.", "PBEsol search for the perfect crystal's volume, in the DFT code (4 atoms): 4 s on 8 vCPUs (AMD EPYC).", "PBEsol single points on r²SCAN's structures, in the DFT code (38 atoms): 53 s on 16 vCPUs (AMD EPYC).", "LDA search for the perfect crystal's volume, in the DFT code (4 atoms): 4 s on 8 vCPUs (AMD EPYC).", "LDA single points on r²SCAN's structures, in the DFT code (38 atoms): 52 s on 16 vCPUs (AMD EPYC).", "TASK single points on r²SCAN's structures, in the DFT code (38 atoms): 97 s on 16 vCPUs (AMD EPYC)."]}